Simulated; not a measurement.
{"material": "amorphous B₇₃N₂₇ at 2.450 g/cm³", "nominal_atomic_percent": {"B": 73.0, "N": 27.0}, "how_its_cells_were_made": "Learned potentials (NEPs) cooled 6 melts of about 100 atoms (starting temperature 3600 to 3700 K) at 7.8 to 8.2 K/ps, at the stated density. Of several coolings of each, the amorphous one of lowest energy was annealed by the learned potential PET-MAD. The amorphous ones were 5 from NEP89. VASP, in r²SCAN+rVV10 without spin, then relaxed each glass's atoms at 0 K. Springs hindered gas molecules from forming while it was hot. The density is an input. So fast a quench leaves far more dangling bonds than a real film has, and the composition may really crystallise or unmix.", "remarks": ["Some of these results are doubtful; see the notes after them."], "cell": "Number 5 of 5. One cell's values scatter about the glass's.", "atoms_in_the_cell": {"B": 73, "N": 27}, "structure": {"method": "A learned potential's quench, last relaxed in r²SCAN+rVV10 by our DFT code.", "cubic_cell_side_angstrom": 9.249, "positions_angstrom": {"B": [[5.66, 8.46, 8.27], [0.3, 6.46, 5.12], [4.97, 3.56, 0.84], [5.54, 4.98, 2.07], [0.67, 8.02, 5.86], [5.73, 7.96, 0.68], [2.08, 3.61, 0.3], [4.5, 6.78, 7.44], [3.15, 6.68, 3.57], [1.62, 6.79, 8.6], [8.25, 0.34, 5.67], [6.17, 0.45, 2.81], [5.51, 3.92, 4.17], [5.49, 6.28, 0.83], [3.58, 8.91, 5.93], [7.13, 0.6, 0.52], [2.31, 0.73, 3.51], [4.42, 2.08, 1.37], [7.68, 5.68, 3.57], [2.37, 2.6, 6.69], [4.64, 2.52, 8.71], [3.96, 5.07, 2.8], [5.99, 6.57, 8.4], [2.11, 8.84, 4.89], [2.94, 2.78, 8.22], [3.42, 3.71, 1.49], [3.75, 4.16, 9.05], [2.7, 7.51, 2.0], [4.27, 5.85, 8.84], [2.32, 6.45, 0.85], [3.93, 0.79, 3.31], [9.14, 7.46, 9.04], [6.99, 6.27, 6.05], [3.47, 1.24, 0.14], [3.04, 3.53, 4.53], [9.24, 5.57, 1.44], [7.97, 5.04, 7.95], [2.39, 5.72, 2.5], [0.66, 7.88, 4.12], [6.61, 1.34, 7.28], [7.98, 3.72, 3.07], [2.42, 2.13, 1.47], [3.52, 7.66, 4.82], [1.0, 6.68, 6.86], [7.96, 7.83, 2.2], [1.04, 4.82, 3.4], [8.25, 4.37, 5.55], [9.16, 2.97, 7.18], [0.43, 1.3, 8.82], [1.12, 7.8, 1.03], [1.5, 6.37, 3.9], [0.63, 3.02, 4.9], [4.0, 7.31, 0.81], [6.34, 7.51, 4.07], [4.56, 9.09, 4.49], [4.62, 6.87, 5.83], [8.48, 8.82, 8.04], [1.12, 5.06, 0.27], [7.85, 2.93, 0.0], [3.2, 8.45, 3.37], [4.95, 2.57, 6.12], [4.13, 8.49, 7.44], [7.15, 2.22, 4.89], [7.67, 2.29, 2.31], [1.92, 1.89, 9.17], [6.21, 4.72, 0.54], [0.35, 9.12, 0.23], [0.34, 5.9, 8.1], [8.33, 0.39, 3.96], [3.26, 7.4, 8.45], [0.64, 0.23, 1.93], [4.08, 8.86, 9.12], [3.35, 1.11, 4.93]], "N": [[6.99, 6.06, 7.46], [5.87, 2.93, 5.08], [8.12, 5.75, 5.1], [7.33, 1.33, 6.05], [7.26, 6.97, 3.14], [5.88, 8.82, 3.97], [7.38, 1.94, 0.97], [7.38, 1.37, 3.41], [8.33, 4.07, 6.87], [8.83, 2.36, 8.39], [3.44, 2.52, 5.62], [9.07, 8.74, 3.07], [0.99, 2.6, 6.24], [8.91, 7.02, 1.26], [7.45, 4.31, 9.19], [8.4, 3.27, 4.56], [5.44, 2.18, 7.45], [4.12, 4.26, 4.02], [8.88, 4.93, 2.77], [8.88, 8.77, 6.63], [6.8, 8.8, 1.51], [6.53, 4.53, 3.25], [1.51, 1.28, 2.41], [1.63, 3.65, 4.1], [5.93, 6.77, 5.27], [4.97, 1.24, 2.44], [6.99, 0.22, 8.28]]}}, "density": {"method": "It's an input.", "g_per_cm3": 2.45}, "pressure": {"method": "The static pressure at that density, in r²SCAN+rVV10 by our DFT code.", "known_error": "It was within 1.5 GPa of VASP's in 19 films. It depends on the quench, and isn't a prediction of a deposited film's stress.", "gpa": 1.2}, "thermal_conductivity": {"method": "Calculated by the harmonic theory of Allen and Feldman, in r²SCAN+rVV10 without spin, by our plane-wave PAW DFT code. That relaxed the cell's atoms again at its volume, to 0.003 eV/Å, and found its force constants by perturbation theory, at 500 eV and the k-point (¼, ¼, ¼). They were interpolated to 4×4×4 wavevectors, with the long-ranged forces of the Born charges. A mode's diffusivity sums its couplings to the others by the heat flux, and we gave that sum's delta function a Gaussian's standard deviation of 2.2 meV, which is four spacings of the lower half of the modes. The modes have Bose–Einstein statistics, and the structure is frozen at every temperature. Anharmonicity, the long free paths of sound waves, any electrons' heat and a film's interfaces are left out.", "known_error": "It failed its check, and can read far too low. For 17 films of silicon nitride, silicon and carbon at room temperature, it gave a median 0.7 of the measured value, and 0.4 to 1.0 for eight in ten. It told them apart no better than one constant does. Hydrogenated silicon came out at a third of the measured value, and a bulk diamond-like carbon at under a tenth. Three carbon films read 0.8 to 1.5 at room temperature, and 0.4 to 0.9 at 100 K.", "cautions": ["Some of these results are doubtful; see the notes after them."], "at_300_k_w_per_m_k": 1.67, "along_x_y_and_z_at_300_k_w_per_m_k": [1.59, 1.55, 1.85], "by_temperature_w_per_m_k": {"100 K": 0.46, "150 K": 0.819, "200 K": 1.15, "250 K": 1.44, "300 K": 1.67, "400 K": 1.99, "500 K": 2.19, "600 K": 2.32}, "notes_on_the_results": {"cautions": ["In this cell, halving or doubling the Gaussian changes the value at 300 K by 10%.", "In this cell, halving or doubling the Gaussian changes the value at 100 K by 32%."]}}, "dielectric_response": {"method": "Perturbation theory in r²SCAN+rVV10 by our DFT code, on a shifted 2×2×2 mesh, with the ions' part from the harmonic modes at Γ. One soft mode can dominate that part in a cell.", "known_error": "These weren't checked against measurements, and defect levels in a quenched cell's gap can inflate them. In 16 cells the electronic constant was a median 7% above that of a method in VASP, and the static one 11%.", "electronic_dielectric_constant": 9.97, "static_dielectric_constant": 15.1, "mean_born_charges_e": {"B": 0.89, "N": -2.4}}, "notes_on_the_results": {"remarks": ["1 of the 6 melts ended with crystallites or stacked layers, and is left out."]}, "run_times": ["r²SCAN+rVV10 relaxation, perturbation theory with a field and Allen–Feldman sums in our DFT code (100 atoms): 422 s on 16 vCPUs (AMD EPYC)."]}